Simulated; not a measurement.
{"formula": "Au3Zn5", "space_group": "C2/m", "property": "relaxed structure and formation energy", "method": {"name": "r²SCAN", "program": "our DFT code", "known_error": "On alloys and other crystals with few anions or none in our tests, it missed measured formation enthalpies by 0.05 eV per atom and volumes by 1.5% on average. Its competing phases and elements may have used any of our builds. Put on one zero, their energies agreed within 0.13 meV per atom in nine of ten, but about one magnetic run in fifty ended in another state."}, "notes": ["A learned potential took the relaxation's first steps, and DFT finished it. No distortion of lower symmetry was looked for, except any that an order of spins or orbitals brings, so the crystal may be unstable against one.", "The values with spin–orbit coupling rest on a further run, with no atom moved. All the others leave it out. In our tests on six compounds, our DFT code and VASP differed by 0.01 eV per atom on average in the coupling's effect on the formation energy.", "The hull is built from a list of measured and predicted phases of these elements, in the same method. Most of those were relaxed by a learned potential and then loosely by DFT, which in a few left the potential's cell as it was.", "In our tests the cohesive energies of 22 transition metals missed by 0.4 eV per atom on average, and a compound carries its elements' errors in proportion.", "The states at the Fermi level are averaged over about 0.1 eV.", "A label such as Au1 counts that element's sites, in the structure's order.", "The formation energy is relative to fcc Au and hcp Zn."], "structure": {"cell": {"a": 5.107, "b": 14.061, "c": 7.435, "beta": 108.53}, "sites": [["Au", "4g", 0, 0.1671, 0], ["Au", "4h", 0, 0.2618, 0.5], ["Au", "4i", 0.3567, 0, 0.6653], ["Zn", "4i", 0.2485, 0, 0.996], ["Zn", "8j", 0.1106, 0.3268, 0.1922], ["Zn", "8j", 0.1493, 0.0959, 0.3467]], "relaxed_in": "r²SCAN", "before_relaxation": {"source": "a calculated one from the Alexandria database", "space_group": "C2/m", "cell": {"a": 5.237, "b": 14.295, "c": 7.387, "beta": 107.16}, "sites": [["Au", "4g", 0, 0.1669, 0], ["Au", "4h", 0, 0.2608, 0.5], ["Au", "4i", 0.3696, 0, 0.6659], ["Zn", "4i", 0.2478, 0, 0.9958], ["Zn", "8j", 0.1151, 0.3272, 0.1906], ["Zn", "8j", 0.1456, 0.0954, 0.3488]]}}, "values": {"formation_energy_eV_per_atom": -0.182, "energy_above_hull_meV_per_atom": 23, "cohesive_energy_eV_per_atom": 2.39, "band_gap_eV": 0.0, "states_at_fermi_level_per_eV_per_atom": 0.14, "unenhanced_sommerfeld_coefficient_mJ_per_K2_per_mol_of_atoms": 0.34, "density_g_per_cm3": 12.04, "volume_Å3_per_atom": 15.82, "magnetic_order": "none", "formation_energy_with_spin_orbit_eV_per_atom": -0.195, "band_gap_with_spin_orbit_eV": 0.0, "states_at_fermi_level_with_spin_orbit_per_eV_per_atom": 0.15, "dimensions_of_bonding": 3, "is_polar": false, "nearest_neighbours_Å": {"Zn–Zn": 2.55, "Au–Au": 2.58, "Au–Zn": 2.62}, "neighbours": {"Au1": "10 Zn at 2.62 to 2.99 Å", "Au2": "2 Au at 2.58 Å and 8 Zn (4 at 2.69, 2 at 2.80 and 2 at 2.81 Å)", "Au3": "10 Zn at 2.64 to 2.89 Å", "Zn1": "10 Zn (2 at 2.55 to 2.56 and 8 at 3.01 to 3.13 Å) and 4 Au (2 at 2.67, 1 at 2.68 and 1 at 2.69 Å)", "Zn2": "6 Au at 2.62 to 2.99 Å and 5 Zn at 2.72 to 3.13 Å", "Zn3": "6 Au at 2.64 to 2.89 Å and 6 Zn at 2.70 to 3.13 Å"}, "lowest_mixture_of_other_formulas": [{"formula": "Au2Zn3", "space_group": "Cmcm", "share_of_atoms": 0.833, "formation_energy_eV_per_atom": -0.211, "structure_is_from": "Alexandria"}, {"formula": "AuZn3", "space_group": "Pm-3n", "share_of_atoms": 0.167, "formation_energy_eV_per_atom": -0.18, "structure_is_from": "the Materials Project"}], "energy_above_that_mixture_meV_per_atom": 23}, "notes_on_the_results": {"notes": ["Another structure of this formula, one built by analogy with a form of Au₃Cd₅, in space group I4/mcm, is level with the crystal, and has nearly the same volume.", "No lower state came from starting with parallel spins.", "Its electrons could fill whole bands, but these overlap the next by at least 1.72 eV."]}, "run_times": {"relaxation_and_ground_state": ["The learned potential PET-MAD, first guess at the structure, which DFT may not use (16 atoms): 12 s on 4 vCPUs (AMD EPYC).", "Our DFT code, r²SCAN single point (16 atoms, 45 k-points, spin-polarised): 42 s on 4 vCPUs (Intel Xeon).", "Our DFT code, r²SCAN single point, 3 runs (16 atoms, 160 k-points, light settings): from 5 s to 9 s (spin-polarised) on 16 vCPUs (AMD EPYC), summing to 23 s.", "Our DFT code, r²SCAN relaxation, 3 runs (16 atoms): from 21 s (192 k-points, 9 steps) to 55 s (375 k-points, 6 steps) on 16 vCPUs, summing to 1.7 min.", "Our DFT code, r²SCAN single point with band energies (16 atoms, 192 k-points, bands at 294 k-points): 17 s on 16 vCPUs (AMD EPYC).", "Our DFT code, r²SCAN single point with density of states (16 atoms, 80 k-points, 640-point k-mesh for the density of states): 17 s on 16 vCPUs (AMD EPYC).", "Our DFT code, r²SCAN+SOC single point with density of states (16 atoms, 80 k-points, 640-point k-mesh for the density of states): 42 s on 16 vCPUs (AMD EPYC).", "Together these used 57 vCPU-minutes."]}}